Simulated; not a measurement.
{"formula": "Zr3RuN", "space_group": "Cmcm", "property": "relaxed structure and formation energy", "method": {"name": "r²SCAN", "program": "dft", "known_error": "On compounds other than oxides and halides in our tests, it missed measured formation enthalpies by 0.06 eV per atom and volumes by 1.6% on average. Its competing phases and elements may have used any of our builds. Put on one zero, their energies agreed within 0.13 meV per atom in nine of ten, but about one magnetic run in fifty ended in another state."}, "notes": ["A learned potential took the relaxation's first steps, and DFT finished it. No distortion of lower symmetry was looked for, except any that an order of spins or orbitals brings, so the crystal may be unstable against one.", "The hull is built from a list of measured and predicted phases of these elements, in the same method. Most of those were relaxed by a learned potential and then loosely by DFT, which in a few left the potential's cell as it was.", "In our tests the cohesive energies of 22 transition metals missed by 0.4 eV per atom on average, and a compound carries its elements' errors in proportion.", "The states at the Fermi level are averaged over about 0.1 eV.", "A label such as Zr1 counts that element's sites, in the structure's order.", "The formation energy is relative to ω-Zr (lower in r²SCAN than its usual form), hcp Ru and N₂ molecules.", "Our list of phases has no other structure of this formula, so none was compared."], "structure": {"cell": {"a": 3.296, "b": 11.6, "c": 8.784}, "sites": [["Zr", "4c", 0, 0.0572, 0.25], ["Zr", "8f", 0, 0.3691, 0.0587], ["Ru", "4c", 0, 0.744, 0.25], ["N", "4a", 0, 0, 0]], "relaxed_in": "r²SCAN", "before_relaxation": {"source": "a calculated one from the Alexandria database", "space_group": "Cmcm", "cell": {"a": 3.304, "b": 11.701, "c": 8.81}, "sites": [["Zr", "4c", 0, 0.0554, 0.25], ["Zr", "8f", 0, 0.3692, 0.0557], ["Ru", "4c", 0, 0.7441, 0.25], ["N", "4a", 0, 0, 0]]}}, "values": {"formation_energy_eV_per_atom": -1.06, "energy_above_hull_meV_per_atom": 57, "cohesive_energy_eV_per_atom": 6.69, "band_gap_eV": 0.0, "states_at_fermi_level_per_eV_per_atom": 0.82, "unenhanced_sommerfeld_coefficient_mJ_per_K2_per_mol_of_atoms": 1.93, "density_g_per_cm3": 7.69, "volume_Å3_per_atom": 16.79, "magnetic_order": "none", "dimensions_of_bonding": 3, "is_polar": false, "nearest_neighbours_Å": {"Zr–N": 2.29, "Zr–Ru": 2.72}, "neighbours": {"Zr1": "2 N at 2.29 Å (146° apart), 2 Ru at 2.72 Å and 10 Zr (4 at 3.21, 4 at 3.29 and 2 at 3.30 Å)", "Zr2": "2 N at 2.30 Å (92° apart), 3 Ru (2 at 2.76 and 1 at 3.01 Å) and 10 Zr at 3.21 to 3.38 Å", "Ru": "8 Zr (2 at 2.72, 4 at 2.76 and 2 at 3.01 Å)", "N": "6 Zr (2 at 2.29 and 4 at 2.30 Å) [NZr₆ octahedron]"}, "shortest_distances_of_other_pairs_Å": {"Ru–Ru": 3.3}, "lowest_mixture_of_other_formulas": [{"formula": "Zr2N", "space_group": "P4_2/mnm", "share_of_atoms": 0.6, "formation_energy_eV_per_atom": -1.38, "structure_is_from": "the Materials Project"}, {"formula": "ZrRu", "space_group": "Pm-3m", "share_of_atoms": 0.4, "formation_energy_eV_per_atom": -0.72, "structure_is_from": "the Materials Project"}], "energy_above_that_mixture_meV_per_atom": 57}, "notes_on_the_results": {"notes": ["No lower state came from starting with parallel spins."]}, "run_times": {"relaxation_and_ground_state": ["The learned potential PET-MAD, first guess at the structure, which DFT may not use (10 atoms): 11 s on 4 vCPUs (AMD EPYC).", "r²SCAN single point, 5 runs (10 atoms): from 10 s (180 k-points, light settings) to 22 s (600 k-points) on 4 vCPUs (AMD EPYC), summing to 86 s.", "r²SCAN relaxation, 2 runs (10 atoms, 5 steps): 12 s (288 k-points) and 16 s (600 k-points) on 16 vCPUs (AMD EPYC).", "r²SCAN single point with band energies (10 atoms, 288 k-points, bands at 238 k-points): 12 s on 16 vCPUs (AMD EPYC).", "Together these used 17 vCPU-minutes."]}}